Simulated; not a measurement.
{"formula": "ZrSiS", "space_group": "P4/nmm", "property": "the optical frequencies, with the atoms that move in each", "method": {"name": "lattice dynamics at Γ, starting from the crystal as relaxed in r²SCAN+D4", "program": "our DFT code", "run_in": "r²SCAN+D4", "as_run": ["Our DFT code calculated the vibrations at Γ from displacements in r²SCAN+D4, for the relaxed crystal."], "in_general": "The harmonic frequencies at the zone centre of the primitive cell are calculated in the ground state's own method and magnetic order, for a metal or an insulator. They leave out the longitudinal shift, anharmonicity and the rest of the zone, so they can't show that a crystal is stable. Against 15 or more crystals' measurements, r²SCAN's and HSE06's highest frequency was typically 2 or 3% off, more if soft. Our DFT code gives the force constants, or VASP the forces on displaced atoms, from which our own scripts take them. The scripts impose the crystal's symmetry and the acoustic sum rule, and find the modes."}, "notes": ["Our DFT code calculated the vibrations at Γ from displacements in r²SCAN+D4, for the relaxed crystal."], "structure": {"origin_choice": 2, "cell": {"a": 3.541, "c": 8.113}, "sites": [["Zr", "2c", 0.25, 0.25, 0.2689], ["Si", "2a", 0.75, 0.25, 0], ["S", "2c", 0.25, 0.25, 0.6224]], "relaxed_in": "r²SCAN+D4", "starting_structure": "a measured one from the Crystallography Open Database"}, "values": {"lowest_optical_vibration_at_Γ_in_cm⁻¹": 134, "highest_vibration_at_Γ_without_the_longitudinal_shift_in_cm⁻¹": 348}, "notes_on_the_results": {"notes": ["Optical vibrations at Γ in cm⁻¹, each with the element that has the largest share of its kinetic energy: 134 (×2, 85% Zr), 198 (×2, 77% Si), 199 (81% Zr), 272 (79% S), 284 (×2, 62% S), 304 (81% S), 314 (100% Si), 315 (×2, 66% S), 345 (×2, 72% Si), 348 (77% Si).", "Each element's frequency in cm⁻¹, if one of its atoms moved in every primitive cell, all in step, with the other atoms held, as a root mean square over sites and directions: Zr 189, Si 285 and S 270. That leaves out the forces between an atom and its own copies, the nearest 3.5 Å away, so an atom that moved alone could be far faster. The root mean square of all the frequencies at Γ, with the three acoustic ones as zero, is 252 cm⁻¹."]}, "run_times": {"this_calculation": ["Our DFT code, r²SCAN+D4 finite-difference Γ-point phonons with their ground state (6 atoms, 800 k-points): 27 s on 16 vCPUs (AMD EPYC)."]}}